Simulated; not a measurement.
{"formula": "NbRh3", "space_group": "Pm-3m", "property": "core-level shift in X-ray photoemission", "of": {"line": "Nb 3d", "reference": "niobium, in space group 229"}, "method": {"name": "r²SCAN without spin–orbit coupling, with a core electron lifted to the Fermi level on one atom in a supercell of 32 atoms, and the valence electrons relaxed (ΔSCF). Our own script subtracts the reference crystal's result", "program": "VASP 6.6.1", "known_error": "In our tests on 43 lines of metals it missed the measured shifts by 0.3 eV on average, and Pd's and Pt's in intermetallics were about 0.6 too high."}, "notes": ["A positive shift is a higher binding energy than the reference's. The initial-state part is from the level's depth in the ground state, and the screening part is positive where the hole is screened less well than in the reference. Satellites, vibrations and surfaces are left out.", "The level's depth is from the crystal's own cell, and the screening part from two runs of the supercell with the same settings, with the hole and without. There the hole's atom is a species of its own, and the others may have softer PAW files.", "The reference was calculated at its measured structure.", "The remaining notes are on the crystal's structure and ground state.", "A real form can lie above another if it is made at high pressure or temperature. DFT can also misrank two forms, as r²SCAN puts rutile above anatase, and hcp Co above bcc."], "caution": "The crystal's structure or ground state is in some doubt; see the notes after the results.", "values": {"binding_energy_from_the_fermi_level_eV": 203.94, "binding_energy_shift_eV": 1.64, "initial_state_part_eV": 1.57, "screening_part_eV": 0.08, "counted_from": "the Fermi level", "reference_counted_from": "the Fermi level"}, "structure": {"cell": {"a": 3.866}, "sites": [["Nb", "1a", 0, 0, 0], ["Rh", "3c", 0, 0.5, 0.5]], "relaxed_in": "r²SCAN", "starting_structure": "a measured one from the Crystallography Open Database"}, "ground_state": {"method": "r²SCAN", "program": "our DFT code", "energy_above_hull_meV_per_atom": 7, "magnetic_order": "none"}, "notes_on_the_results": {"notes": ["The remaining notes are on the crystal's structure and ground state.", "The crystal lies 7 meV per atom above another structure of this formula, one from the Materials Project in space group P6_3/mmc."]}, "run_times": {"this_property": ["VASP, r²SCAN ground state with its core levels, 2 runs: 19 s (1 atom, 23×23×23 k-mesh) and 53 s (4 atoms, 3,456 k-points) on 16 vCPUs (AMD EPYC).", "VASP, r²SCAN ΔSCF core-level binding energy from a ground state and a core-hole run, 2 runs: 3.4 min (32 atoms, 54 k-points) and 7.2 min (27 atoms, 4×4×4 k-mesh) on 16 vCPUs (AMD EPYC).", "Together these used 3.1 vCPU-hours.", "Its runs, timed or not, include those on its reference."]}}